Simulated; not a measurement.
{"formula": "Mg2GeSe4", "space_group": "Pnma", "property": "the gap's shift by zero-point motion and by warming, and its slope", "method": {"name": "the gap with temperature, starting from the crystal as relaxed in r²SCAN", "program": "VASP 6.6.1; our DFT code; the learned potential PET-OMAD; the learned potential PET-MAD", "settings": {"functional": "r2SCAN"}, "run_in": "r²SCAN", "by_quantity": ["band gap: r²SCAN's gap plus its shift to 300 K, by r²SCAN's harmonic phonons, and in part a learned potential's expansion of a structure that it relaxed and DFT didn't", "slope of the gap with temperature, zero-point shift of the gap: r²SCAN's harmonic phonons, and in part a learned potential's expansion of a structure that it relaxed and DFT didn't"], "in_general": "Second-order perturbation theory (Allen, Heine and Cardona, non-adiabatic) shifts the ground state's band edges by PBEsol's or r²SCAN's harmonic phonons, corrected for long polar waves. Thermal expansion comes from a learned potential, which relaxes the crystal itself, and its effect from the ground state's method. Anharmonicity, spin–orbit coupling and excitons are omitted. PBE's zero-point shifts mostly lie within 25% of measured ones (Miglio and others, 2020), and slopes are usually too gentle. A run that names no functional takes r²SCAN where the tool allows that for the crystal, and otherwise PBEsol. In our tests on 15 crystals, r²SCAN's zero-point shifts were 40% over measured ones at the median. PBEsol's shifts are ABINIT's or Quantum ESPRESSO 7.5's, with our own pseudopotentials. r²SCAN's are VASP's, from displaced supercells. Our scripts join the sums and work out α, the expansion, supercells' force constants and, outside ABINIT, the longest waves."}, "caution": "Some of these results are doubtful; see the notes after them.", "structure": {"cell": {"a": 13.503, "b": 7.856, "c": 6.341}, "sites": [["Mg", "4a", 0, 0, 0], ["Mg", "4c", 0.2312, 0.25, 0.4968], ["Ge", "4c", 0.4116, 0.25, 0.9108], ["Se", "4c", 0.0709, 0.25, 0.748], ["Se", "4c", 0.4073, 0.25, 0.2787], ["Se", "8d", 0.168, 0.5157, 0.2458]], "relaxed_in": "r²SCAN", "starting_structure": "a calculated one from the Materials Project"}, "values": {"zero-point_shift_of_the_gap_with_r²SCAN's_phonons_in_meV": -137, "shift_of_the_gap_at_300_K_from_the_static_crystal's_with_r²SCAN's_phonons_in_meV": -262, "change_of_the_gap_with_temperature_near_300_K_with_r²SCAN's_phonons_in_meV/K": -0.647, "change_of_the_gap_with_temperature_near_300_K_at_a_fixed_lattice_with_r²SCAN's_phonons_in_meV/K": -0.682, "zero-point_shift_of_the_gap_at_a_fixed_lattice_with_r²SCAN's_phonons_in_meV": -140, "shift_of_the_gap_at_300_K_at_a_fixed_lattice_with_r²SCAN's_phonons_in_meV": -274, "band_gap_at_300_K_with_r²SCAN's_phonons_in_eV": 1.6, "Fröhlich_coupling_α_of_the_more_strongly_coupled_carrier_with_r²SCAN's_phonons": 1.3}, "notes_on_the_results": {"notes": ["The gap with temperature, by the non-adiabatic theory of Allen, Heine and Cardona in VASP, with r²SCAN's electrons and harmonic phonons in the ground state's own cell. Between the ground state's band edges this calculation has a gap of 1.85 eV.", "At a fixed lattice, zero-point motion moves the valence edge (at Γ) by +72 meV and the conduction edge (at a point near k = (0, 0, 0.33)) by −68, and so the gap by −140. At 300 K these are +138, −136 and −274 meV.", "For comparison, the long-range field of polar phonons alone would bind a hole by 47 meV (α = 1.3, with ⟨√m⟩² = 0.87 electron masses), and an electron by 35 meV (α = 1, with ⟨√m⟩² = 0.47 electron masses). That is Fröhlich's αħω, with ε∞ = 6.0, ε₀ = 10.6 and a mean polar phonon of 35 meV. The Born charges and ε∞ are by perturbation theory in our DFT code, with r²SCAN.", "The phonons' mean energy is 21 meV. The atoms' root mean square displacements along one axis at 0 and 300 K are, in pm: Mg 6.4 and 12.2; Ge 4.2 and 9.6; Se 4.4 and 10.3.", "The thermal expansion is by the quasi-harmonic approximation to first order, in the learned potential PET-OMAD, on a structure that the potential relaxed and DFT didn't. Put on the ground state's own cell, it changes the volume by +0.51% at 0 K and +1.08% at 300 K, by which temperature it has changed a by +0.46%, b by +0.46% and c by +0.15%. In r²SCAN that moves the gap by +3 and +11 meV, with a slope of +0.034 meV/K near 300 K. A second learned potential, PET-MAD, gives its own expansion, likewise of a structure that it relaxed, by which the gap in r²SCAN moves by +2 and +6 meV, with a slope of +0.018 meV/K. Such potentials' expansions are typically 10 to 20% off measurement, and they often err on which axis expands more.", "In all, the gap lies −137 meV from the static crystal's at 0 K, and −262 meV at 300 K. Near 300 K it changes by −0.647 meV/K: −0.682 by vibrations and +0.034 by expansion. With r²SCAN's static gap of 1.87 eV, that leaves 1.60 eV at 300 K.", "The phonons were calculated in one supercell, of 56 atoms and with one wave vector for its electrons, and interpolated to a mesh of 6×10×12, with a correction for longer polar waves. Halving that mesh moves the shifts at 0 and 300 K by 18 and 6 meV, and the slope by 0.06 meV/K. The sum's broadening, of 20 meV, makes the polar phonons' part of the slope a tenth or two too steep."], "on_the_method": {"caveats": ["A second learned potential, PET-MAD, gives its own expansion, likewise of a structure that it relaxed, by which the gap in r²SCAN moves by +2 and +6 meV, with a slope of +0.018 meV/K. Such potentials' expansions are typically 10 to 20% off measurement, and they often err on which axis expands more."]}}, "run_times": {"this_calculation": ["Our DFT code, r²SCAN single point (28 atoms, 24 k-points): 19 s on 4 vCPUs (AMD EPYC).", "Our DFT code, r²SCAN single point, 7 runs (28 atoms, 72 k-points): 10 to 64 s each on 16 vCPUs, summing to 2.6 min.", "Our DFT code, r²SCAN DFPT permittivity and Born charges with their ground state (28 atoms, 24 k-points, further k-points of its own for the field's response): 1.8 min on 16 vCPUs (AMD EPYC).", "The learned potential PET-OMAD, relaxation, and quasi-harmonic phonons in supercells (28-atom unit cell): 5.7 min on 4 vCPUs (AMD EPYC).", "Our DFT code, r²SCAN single point with band energies, 7 runs (28 atoms, 18 k-points, bands at 35 k-points): 12 to 87 s each on 16 vCPUs, summing to 3.9 min.", "The learned potential PET-MAD, relaxation, and quasi-harmonic phonons in supercells (28-atom unit cell): 8.0 min on 4 vCPUs (AMD EPYC)."]}}